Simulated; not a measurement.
{"what": "Modifying a surface, as before an etch: NH₂ replaced by Cl, on β-Si₃N₄(10-10) with 4.5 NH₂ and 4.5 NH per nm²", "coverage": "2 exchanges in the cell, which is 1.5 per nm², or 1/3 for each (1×1) cell of the unreconstructed face", "series": "The coverage changes, through 1, 2, 4 and 6 in the cell.", "method": "Plane-wave PAW DFT in our DFT code, with a smooth cutoff centred on 570 eV, a Γ-centred 2×2 mesh, a dipole correction, and Gaussian smearing of 0.02 eV, extrapolated to zero. Slabs and gases were relaxed in r²SCAN+rVV10. RPBE, rev-vdW-DF2 and HSE06 are single points on the r²SCAN+rVV10 structures and lattice, and of those only rev-vdW-DF2 has dispersion. The cell keeps the untreated lattice, so a modified layer can be strained. Energies have no zero-point, thermal or spin–orbit terms, and none is a barrier. Each slab's energy had a search for lower electronic states, spin-polarised ones included (a lighter one in HSE06). Each gas is the lowest of a few shapes, in each functional's own lowest spin, which needn't be the measured ground state.", "starting_surface": "H₃₀N₅₄Si₃₆, over 132.4 Å². The slab was cut from the bulk crystal, with six planes of Si. Its lowest layers are held at the bulk's places, and their cut bonds are capped with H. Its top was annealed with the learned potential PET-MAD-S 1.6, and r²SCAN+rVV10 then chose among several forms.", "search": "Basin hopping with short anneals, on the learned potentials PET-MAD-XS and PET-MAD-S (1.6), which have no spin, tried 4,608 structures, with the added atoms on the surface, in its bonds and beneath it. The lowest structures at a lower coverage (repeated at other sites) and with other added elements were also tried here, first on a learned potential. The surface's own atoms could move, but none was added or lost beyond the exchange, which fixes only the net composition. A structure didn't count if a molecule had come off (but for a hydride that hydrogen bonds hold), if two like added atoms had bonded, if one lay among the held atoms, or if it stood over 6 Å above the starting top. DFT calculated 8 of them and relaxed 8, with PET-MAD-S choosing the optimiser's steps. The lowest in this cell needn't be the real surface's form, nor one that it can reach.", "known_errors": "This surface's values haven't been checked against measurements. On elemental metals, r²SCAN+rVV10 overbound 14 measured adatoms by a mean 12% of their bonds (0.41 eV), and RPBE erred by 5%. Against nine measured enthalpies of reactions among main-group gases, the bare electronic energies were off by a mean 2% (0.16 eV) in r²SCAN+rVV10, 8% in RPBE, 5% in rev-vdW-DF2 and 2% in HSE06. Against four of tungsten's fluorides, which also lack spin–orbit coupling, r²SCAN+rVV10 overbound by a mean 7% (0.9 eV). Removal energies haven't been checked against measurements, and aren't etch rates. They can jump by several eV between coverages, with how well the hole heals. Of about 1,600 whose remaining atoms another calculation also reached, a fifth were over 10% lower with the rest in its lowest known form. RPBE's removal energies can be far below the others'. In one test each on Si, TiN and HfO₂, relaxing the slabs in RPBE at its own volume raised them by 1, 5 and 19% (up to 0.65 eV), which closed under a fifth of that difference. A second search, twice as hard and from another seed, ended over 0.05 eV a cell above or below the first in 3 of 78 plain overlayers, and in 33 of 76 rebuilt layers. Those 33 differed by a median 3% of the mean reaction energy (0.04 eV), and four by over 10%. On the same structures and one k-point, VASP differed from our DFT code by a mean 0.7% in both 173 reaction energies (0.01 eV) and 100 removal energies (0.03 eV).", "lowest_structure_in_r²SCAN+rVV10": "The added atoms lie on the surface, and break none of its back bonds.", "reaction_energies_eV (negative is downhill)": [{"reaction": "NH₂(surface) + HCl(g) → Cl(surface) + NH₃(g)", "mean_from_the_starting_surface": {"r²SCAN+rVV10": -0.31, "RPBE": -0.31, "rev-vdW-DF2": -0.29, "HSE06": -0.3}, "methods_on_its_sign": "they agree", "mean_from_1_to_2_in_the_cell": {"r²SCAN+rVV10": -0.24, "RPBE": -0.25, "rev-vdW-DF2": -0.23, "HSE06": -0.24}}, {"reaction": "NH₂(surface) + 1/2 Cl₂(g) → Cl(surface) + 1/2 N₂(g) + H₂(g)", "mean_from_the_starting_surface": {"r²SCAN+rVV10": -0.27, "RPBE": -0.41, "rev-vdW-DF2": -0.31, "HSE06": -0.17}, "methods_on_its_sign": "they agree"}], "the_modified_layer": {"about": "All in r²SCAN+rVV10, as means over each group. For the surface's own atoms, two numbers are the values before and after the modification. Bonds are judged by distance. A back bond joins two of the starting surface's atoms, other than H and terminal groups, and counts as broken once it's 25% longer or another atom has gone into it. ICOHP (more negative for a stronger covalent bond, and not a bond energy) and the bond order ICOBI come from our DFT code's own, still provisional projection, and compare only between bonds of the same elements. Bader's charges are left out where their basins are in doubt. Löwdin's depend on the projection, and show only trends.", "added_atoms": [{"atoms": "2 Cl, bonded to 1 Si", "height_over_those_Å": 2.08, "Bader_charge_e": -0.81, "Löwdin_charge_e": -0.29, "Cl–Si": {"length_Å": 2.084, "ICOHP_eV": -7.07, "ICOBI": 0.8}}], "lowest_and_highest_added_atom_over_the_starting_top_Å": [-0.19, -0.19], "mean_distance_to_the_nearest_like_added_atom_Å": {"Cl": 3.05}, "the_surface's_atoms": [{"atoms": "2 Si, bonded to 1 Cl of the added atoms", "rise_Å": -0.04, "Bader_charge_e": [3.21, 3.17], "change_of_Löwdin_charge_e": -0.1, "back_bonds_an_atom": {"before": 3.0, "kept": 3.0}, "kept_back_bonds": {"to": "N", "length_Å": [1.733, 1.719], "ICOHP_eV": [-8.15, -8.24], "ICOBI": [0.793, 0.825]}}], "broken_back_bonds_in_the_cell": 0}, "levels_eV": {"about": "The edges are the highest filled and lowest empty levels on the mesh, from the vacuum over the top face. The whole slab's are often states of its untreated back, so the upper half's take only levels with a third or more of their weight above about the starting slab's middle, and can jump by 1 eV or more as a level crosses that share. They are a thin slab's, which may be surface states, and aren't the bulk's ionisation energy or electron affinity.", "edges": {"r²SCAN+rVV10": {"before": {"whole_slab": [-4.79, -0.71], "upper_half": [-4.79, -0.71]}, "after": {"whole_slab": [-5.31, -0.92], "upper_half": [-5.31, -0.92]}}, "HSE06": {"before": {"whole_slab": [-5.43, -0.76], "upper_half": [-5.43, -0.76]}, "after": {"whole_slab": [-5.96, -0.91], "upper_half": [-5.96, -0.91]}}}, "rise_of_the_vacuum_level_over_the_held_atoms'_potential": {"r²SCAN+rVV10": 0.6, "RPBE": 0.59, "rev-vdW-DF2": 0.58, "HSE06": 0.61}}, "other_structures": {"others_that_r²SCAN+rVV10_relaxed_to_within_0.01_to_0.2_eV_a_cell": 3}, "structure": {"about": "Relaxed in r²SCAN+rVV10, in Cartesian Å, and without its 60 deepest atoms.", "cell": [[11.558, 0.0, 0.0], [-1.572, 11.451, 0.0], [0.0, 0.0, 29.0]], "added": ["Cl 3.38 7.22 10.88", "Cl 5.67 5.20 10.88"], "others": ["H 1.72 9.52 11.12", "H 8.31 3.77 11.11", "H 10.88 1.79 11.04", "H 9.82 11.29 11.03", "H -0.36 10.33 10.98", "H 9.22 1.69 10.98", "H 6.89 3.02 10.88", "H 0.96 8.10 10.86", "N -0.84 11.14 10.60", "N 10.09 1.38 10.56", "N 1.05 9.05 10.53", "N 7.82 3.12 10.51", "H 7.19 8.71 9.22", "H 9.37 6.81 9.21", "H 4.35 1.08 9.21", "H 2.21 2.95 9.20", "H 5.04 10.57 9.19", "H 0.08 4.82 9.17", "Si -0.85 11.14 8.90", "Si 10.09 1.57 8.85", "Si 1.30 9.20 8.83", "Si 7.90 3.45 8.82", "Si 3.51 7.31 8.81", "Si 5.72 5.38 8.80", "N 5.14 6.96 8.39", "N 0.77 10.77 8.37", "N 7.34 5.04 8.36", "N 2.94 8.87 8.36", "N 9.52 3.14 8.35", "N 0.15 1.23 8.35", "N 4.76 10.97 8.30", "N 6.95 9.07 8.30", "N -0.23 5.24 8.30", "N 1.95 3.34 8.30", "N 9.14 7.16 8.29", "N 4.14 1.43 8.29", "N 9.64 9.95 8.16", "N 9.01 0.40 8.16", "N 2.45 6.12 8.16", "N 4.64 4.21 8.15", "N 0.26 8.02 8.13", "N 6.82 2.30 8.13", "Si 8.01 10.28 7.68", "Si 3.00 4.54 7.68", "Si 10.18 8.38 7.68", "Si 7.38 0.72 7.67", "Si 0.81 6.45 7.67", "Si 5.19 2.63 7.67", "Si 6.06 8.00 7.31", "Si 3.24 0.35 7.31", "Si 8.24 6.09 7.31", "Si 3.86 9.91 7.31", "Si 1.05 2.26 7.30", "Si 10.43 4.17 7.30"]}, "run_times": ["r²SCAN+rVV10 relaxation of the starting surface in our DFT code, with other functionals' single points (120 atoms): 302 s on 16 vCPUs (AMD EPYC).", "r²SCAN+rVV10 relaxations of a gas in our DFT code, with other functionals' single points, 5 runs (2 to 4 atoms): 29 to 291 s each on 8 vCPUs (AMD EPYC).", "r²SCAN+rVV10 relaxations with the treatment undone, in our DFT code (120 atoms): 603 s on 16 vCPUs (AMD EPYC).", "HSE06 single points in our DFT code, from r²SCAN+rVV10's states, 2 runs (116 to 120 atoms): 30 s each on one H100.", "basin hopping on the learned potentials PET-MAD-XS and PET-MAD-S (1.6), 2 runs (116 atoms): 1,091 to 1,096 s each on 16 vCPUs (AMD EPYC, Intel Xeon).", "r²SCAN+rVV10 relaxations of a coverage's candidates in our DFT code, with other functionals' single points, 2 runs (116 atoms): 499 to 3,703 s each on 16 vCPUs (Intel Xeon, Intel Xeon 6975P-C).", "relaxations with a learned potential, and not DFT, 3 runs (116 atoms): 1 s each on one shared H100.", "a look for atoms to remove, on the learned potential PET-MAD-S (1.6): 1 s on 16 vCPUs (AMD EPYC)."]}